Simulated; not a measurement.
{"formula": "Hf2FeCoIr2In2", "space_group": "P-4m2", "property": "Bader charges", "method": {"name": "r²SCAN, with Bader's analysis of the density", "program": "our DFT code", "known_error": "In our tests on over 100 crystals, our DFT code's and VASP's mean charges of an element differed by 0.01 e in the median, and by about 0.3 e at most, in perchlorates, where our DFT code's match a calculation with all the electrons."}, "notes": ["A Bader charge is not an oxidation state: in a salt it's usually smaller, and in an alloy it also counts how the atoms share the space.", "Our own script averages the atoms' charges, and gives any maximum of the density on a bond between two like atoms of a non-metal or metalloid to those atoms.", "Electrons between the atoms, as in an electride, count as an atom's unless the density has a maximum there.", "The values leave out spin–orbit coupling.", "The remaining notes are on the crystal's structure and ground state.", "r²SCAN puts the magnetic metals Cr, Fe and Co too low in energy beside many of their compounds, so one that has been made can seem unstable, most of all where that element is among its competing phases.", "r²SCAN can give a metal moments that are too large, or that the real one lacks, and can choose the wrong order."], "caution": "The crystal's structure or ground state is in some doubt; see the notes after the results.", "values": {"mean_charges_e": {"Hf": 1.64, "Fe": -0.13, "Co": -0.28, "Ir": -1.81, "In": 0.38}, "mean_basin_volumes_Å3": {"Hf": 12.9, "Fe": 14.0, "Co": 14.1, "Ir": 22.9, "In": 15.8}}, "structure": {"cell": {"a": 4.544, "c": 6.361}, "sites": [["Hf", "2g", 0, 0.5, 0.251], ["Fe", "1a", 0, 0, 0], ["Co", "1c", 0.5, 0.5, 0.5], ["Ir", "1b", 0.5, 0.5, 0], ["Ir", "1d", 0, 0, 0.5], ["In", "2g", 0, 0.5, 0.7491]], "relaxed_in": "r²SCAN", "starting_structure": "a calculated one from the Open Quantum Materials Database"}, "ground_state": {"method": "r²SCAN", "program": "our DFT code", "energy_above_hull_meV_per_atom": 105, "magnetic_order": "ferrimagnetic"}, "notes_on_the_results": {"notes": ["The remaining notes are on the crystal's structure and ground state.", "A distortion to a lower symmetry strains the crystal by up to 0.7%, which is averaged out in the structure that is given."]}, "run_times": {"this_property": ["Our DFT code, r²SCAN single point with Bader charges (16 atoms, 320 k-points, spin-polarised): 3.4 min on 16 vCPUs (Intel Xeon)."]}}